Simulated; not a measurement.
{"formula": "CaYB12", "space_group": "P4/mmm", "property": "orbital make-up of the electronic states", "method": {"name": "r²SCAN, with Löwdin's projections of the states", "program": "our DFT code", "known_error": "In our tests on 61 crystals, our DFT code and VASP agreed within 0.05 eV on a centre and 1 point on a share nine times in ten, but another choice of orbitals often changes a share by 10 to 60% of itself, and typically moves a centre by 0.1 eV, or by 0.3 for an early metal's d and 0.7 for a metal's p."}, "notes": ["Our DFT code projects the states on free atoms' orbitals, made orthogonal by Löwdin's method, and our own script averages over energy, so counts and shares are approximate.", "A shell's centre is the mean energy of the middle 80% of its filled states, over all its element's atoms, and its marks are the means around their 10% and 90% points. Its count includes its share of the bonds, so a formally empty shell has one too.", "Energies are from the Fermi level, and states are counted down to −17 eV. A shell may have gaps between its marks, so its centre is a mean and needn't be a level. Weight in a distant band can pull a mark far out, and the centre too.", "Densities of states are of both spins, and are converged to about 5%, except beside narrow peaks and in dips. Those at the Fermi level are averaged over about 0.1 eV, so beside a steep edge they take in its tail.", "The rest of the states lies in shells that aren't named, such as most elements' outer s, or in no orbital, as between the atoms. Most metals' empty p shells aren't projected on, so their neighbours' counts and shares take in part of that weight.", "The empty d shell of Ca is projected on for the shares, and not for the counts.", "The d shells of Ca and Y are wide enough to take in part of the neighbours' states, so their weight in the filled states and at the Fermi level can be too high."], "values": {"filled_shells": {"Y 4d": {"electrons_per_atom": 1.6, "centre_eV": -4.5, "lower_mark_eV": -10.0, "upper_mark_eV": -0.4}, "B 2p": {"electrons_per_atom": 2.5, "centre_eV": -5.79, "lower_mark_eV": -12.0, "upper_mark_eV": -2.6}}, "states_at_the_fermi_level_per_eV_per_atom": 0.07, "mean_states_per_eV_per_atom_in_ranges_from_the_fermi_level": {"−1.5 to 0 eV": 0.052, "−0.3 to 0 eV": 0.064, "0 to 0.3 eV": 0.078, "0 to 1.5 eV": 0.12}, "shares_at_the_fermi_level_percent": {"B 2p": 48, "Y 4d": 39, "Ca 3d": 9, "the rest": 4}, "states_at_the_fermi_level_per_eV_per_atom_of_its_element": {"Ca 3d": 0.09, "Y 4d": 0.39, "B 2p": 0.039}}, "structure": {"cell": {"a": 4.108, "c": 8.226}, "sites": [["Ca", "1a", 0, 0, 0], ["Y", "1b", 0, 0, 0.5], ["B", "2h", 0.5, 0.5, 0.101], ["B", "2h", 0.5, 0.5, 0.4007], ["B", "8t", 0.2002, 0.5, 0.2513]], "relaxed_in": "r²SCAN", "starting_structure": "a calculated one, made by putting other elements into a structure from the Materials Project or the Crystallography Open Database and relaxing it with the learned potential PET-OMat"}, "ground_state": {"method": "r²SCAN", "program": "our DFT code", "energy_above_hull_meV_per_atom": 0, "magnetic_order": "none"}, "notes_on_the_results": {"notes": ["Within 1.5 eV of the Fermi level the density of states, per eV and atom and averaged over about 0.1 eV, is highest (0.18) at the upper end of that range. Within 1.5 eV of the Fermi level it is lowest (0.040) at −1.00 eV."]}, "run_times": {"this_property": ["Our DFT code, r²SCAN single point with density of states, 2 runs (14 atoms, 405 k-points, 2,048-point k-mesh for the density of states): 10 to 12 s each on 16 vCPUs (AMD EPYC).", "Of these, the runs added for the analysis of the shells (methods run: r²SCAN) used 3.2 vCPU-minutes.", "Of these, the runs added for the analysis of the Fermi level (methods run: r²SCAN) used 2.7 vCPU-minutes.", "A calculation may also rest on runs that weren't added for it."]}}